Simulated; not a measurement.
{"formula": "K2Mg[B6O7(OH)6]2·4H2O", "space_group": "P-1", "property": "spin–orbit splittings at the band edges", "method": {"name": "r²SCAN with spin–orbit coupling", "program": "dft", "known_error": "In our tests on 11 semiconductors with no atom heavier than tellurium, r²SCAN's split-off energies were typically 5% under the measured ones (in Carrier and Wei, arXiv:cond-mat/0403409), while its gaps are usually too narrow, and its spin splittings have had only one test against measurement (Sakano et al., arXiv:1205.3005)."}, "notes": ["The bands, and so the gap, were made self-consistent with spin–orbit coupling, with no atom moved.", "The crystal has an inversion, which with time reversal keeps every level twofold, so no band's spins are split.", "The remaining notes are on the crystal's structure and ground state.", "The gap in r²SCAN is typically 20 to 30% too narrow, by our tests."], "structure": {"cell": {"a": 7.487, "b": 7.769, "c": 10.8, "alpha": 108.05, "beta": 95.43, "gamma": 91.24}, "sites": [["K", "2i", 0.2635, 0.6334, 0.6017], ["Mg", "1a", 0, 0, 0], ["H", "2i", 0.0227, 0.3541, 0.0368], ["H", "2i", 0.1206, 0.0497, 0.6004], ["H", "2i", 0.1195, 0.3045, 0.2678], ["H", "2i", 0.1312, 0.9713, 0.7849], ["H", "2i", 0.1911, 0.2848, 0.7652], ["H", "2i", 0.2773, 0.4664, 0.862], ["H", "2i", 0.2796, 0.1889, 0.1058], ["H", "2i", 0.3051, 0.9679, 0.8745], ["H", "2i", 0.3893, 0.4291, 0.0594], ["H", "2i", 0.4004, 0.306, 0.6326], ["B", "2i", 0.1151, 0.5676, 0.296], ["B", "2i", 0.1331, 0.8963, 0.3557], ["B", "2i", 0.1685, 0.6993, 0.1183], ["B", "2i", 0.3342, 0.0153, 0.2065], ["B", "2i", 0.3625, 0.155, 0.4452], ["B", "2i", 0.4595, 0.7596, 0.0434], ["O", "2i", 0.0256, 0.7499, 0.0375], ["O", "2i", 0.0517, 0.0598, 0.6748], ["O", "2i", 0.0987, 0.4168, 0.336], ["O", "2i", 0.115, 0.5519, 0.1657], ["O", "2i", 0.133, 0.7309, 0.3908], ["O", "2i", 0.1801, 0.9202, 0.8543], ["O", "2i", 0.2063, 0.1142, 0.1436], ["O", "2i", 0.2265, 0.8656, 0.2319], ["O", "2i", 0.2309, 0.0415, 0.4611], ["O", "2i", 0.2741, 0.3869, 0.7725], ["O", "2i", 0.3242, 0.6389, 0.0442], ["O", "2i", 0.407, 0.299, 0.0365], ["O", "2i", 0.4237, 0.1345, 0.3268], ["O", "2i", 0.4415, 0.2967, 0.548], ["O", "2i", 0.4668, 0.936, 0.1176]], "relaxed_in": "r²SCAN", "starting_structure": "a calculated one from the Materials Project"}, "values": {"r²SCAN_gap_without_the_coupling_eV": 6.26, "r²SCAN_gap_with_the_coupling_eV": 6.26, "valence_top_at": "Γ", "conduction_bottom_at": "Γ", "valence_spin_splitting_meV": 0, "valence_spin_splitting_coefficient_α_eV_Å": 0, "conduction_spin_splitting_meV": 0, "conduction_spin_splitting_coefficient_α_eV_Å": 0}, "ground_state": {"method": "r²SCAN", "program": "dft", "energy_above_hull_meV_per_atom": 0, "magnetic_order": "none"}, "notes_on_the_results": {"notes": ["Without the coupling, neither edge is a threefold level that lies clear of the other bands, so no split-off energy is given."]}, "run_times": {"this_property": ["r²SCAN+SOC single point with band energies (65 atoms, 18 k-points, with a search for the band edges over many further k-points): 38 s on 16 vCPUs (AMD EPYC)."]}}